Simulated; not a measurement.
{"property": "migration barrier, by several methods", "host": "SiC", "host_structure": "4H", "defect": "interstitial Au", "charge": -1, "unpaired_electrons": 0, "definition": "The highest point of the lowest path that was found on which the guest can travel without end in at least one direction, counted from the defect's lowest form (a form is a relaxed local minimum), at a fixed charge and spin. As for diffusion in equilibrium, the path needn't pass through that form, though a guest that starts there has to get out of it first. The guest may take a host atom's site while that atom stays beside it (within 3.3 Å for the lowest form, unless the path has a lower one, and about 4.7 Å on the way, or 0.3 Å more in the larger cell). It leaves out the energy to form the defect, and any trapping at others. That path is r²SCAN's, for travel within the (0 0 1) plane. A rough first look in r²SCAN tried the charges +3, +1, 0 and −1. This one was taken as the lowest of those over part of the gap. It needn't be the stable one at a given Fermi level.", "in_every_method": "The structures are r²SCAN's, in fixed supercells on the host's r²SCAN lattice, and the other methods' values are at those. A method shares the doubts of those that it builds on. There is no zero-point, thermal or spin–orbit term, and the two functionals have no added dispersion term. The values are for supercells with no spin polarisation, and a state with opposite moments on two parts of the defect can be lower. A charged cell has a uniform background, and no correction, which would nearly cancel in a barrier.", "check_against_measurements": "Only the two functionals were set against measurements of anything like this defect. The search can miss a lower form or path, which no later method would mend, and a measured barrier can include trapping or be along a harder direction.", "methods": [{"method": "r²SCAN", "program": "dft", "how": "Plane-wave PAW DFT, on the host's r²SCAN lattice, with the supercell fixed and all atoms free. Forms were relaxed from many starts and joined by climbing-image elastic bands, in r²SCAN at 420 eV, in 96 sites with one mean-value k-point. The search then went on from its low forms and hops in 400 sites with one mean-value k-point. In all it took 124 relaxations and 109 bands in r²SCAN. r²SCAN's barrier is from single points on the deciding structures, at 520 eV with 2×2×2 k-points. Those runs were made earlier, and aren't among the times below.", "known_error": "It missed 10 loosely measured barriers of interstitials, most in nitrides, by 0.43 eV on average (at worst 1.15 too low).", "barrier_eV": 1.56}, {"method": "HSE06", "program": "dft", "how": "r²SCAN's value, plus the change from r²SCAN to HSE06 in self-consistent single points, in 96 sites at 520 eV with one mean-value k-point.", "known_error": "With its own structures it did about as well as r²SCAN on those.", "barrier_eV": 1.68}, {"method": "RPA+ on r²SCAN's orbitals", "program": "dft", "how": "r²SCAN's value, plus the change from r²SCAN to exact exchange with random-phase correlation and a local short-range correction, evaluated once on r²SCAN's orbitals. That is for the whole cell of 96 sites at 500 eV, without the cores' correlation, at the one k-point (½, ½, 0).", "known_error": "It wasn't checked on this sort of defect, and was no nearer than r²SCAN to other guests' measured barriers. Another k-point moved its change by up to 0.24 eV in a test with a small gap, and by 0.03 or less in four others.", "barrier_eV": 1.56, "each_run_with_its_scf": ["11.1 minutes on 32 vCPUs, with 18 GiB", "10.5 minutes on 32 vCPUs, with 18 GiB"]}, {"method": "RPA+ on HSE06's orbitals", "program": "dft", "how": "HSE06's value, plus the change from HSE06 to exact exchange with random-phase correlation and a local short-range correction, evaluated once on HSE06's orbitals. That is for the whole cell of 96 sites at 500 eV, without the cores' correlation, at the one k-point (½, ½, 0).", "known_error": "It wasn't checked on this sort of defect, and was no nearer than r²SCAN to other guests' measured barriers. Other k-points moved its change by up to 0.05 eV in five hops in Si and Ge.", "barrier_eV": 1.59, "each_run_with_its_scf": ["14.2 minutes on 32 vCPUs, with 22 GiB", "13.4 minutes on 32 vCPUs, with 22 GiB"]}, {"method": "CCSD(T) embedded in RPA+", "program": "dft", "how": "The value in RPA+ on HSE06's orbitals, plus the change when coupled cluster with singles, doubles and perturbative triples replaces it for 84 electrons on and around 1 Au, 8 C and 4 Si, in the same cell and at the same k-point. It keeps about 8 to 11 virtual natural orbitals for each occupied one, with an MP2 correction for more. The rest of the crystal stays in RPA+.", "known_error": "It wasn't checked on this sort of defect, and was no nearer than r²SCAN to other guests' measured barriers. A larger region or more virtual orbitals moved it by up to 0.03 eV in five simple closed-shell hops.", "doubts": ["Some of these results are doubtful; see the notes after them."], "barrier_eV": 1.62, "each_run_with_its_scf_and_rpa": ["96.1 minutes on 60 vCPUs, with 53 GiB", "74.6 minutes on 60 vCPUs, with 54 GiB"], "notes_on_the_results": {"doubts": ["The region's orbitals weren't clearly set apart from the rest in both structures, so the two regions may not be alike."]}}], "warnings_in_those_runs": {"correlation_precision": "With these settings, the correlated method runs partly below double precision."}, "structures": {"about": "r²SCAN's places in the smaller cell, in Å, of the atoms near the change, at the minimum and then at the saddle, where like atoms are paired by nearness. The saddle needn't lie beside the minimum, so the arrows needn't show a single hop, and an atom's periodic image may be nearer to the guest than the place that is shown. A star marks CCSD(T)'s region.", "unit_cell_ang": [[3.078, 0.0, 0.0], [-1.539, 2.665, 0.0], [0.0, 0.0, 10.077]], "supercell_ang": [[0.0, 0.0, 10.077], [0.0, 10.661, 0.0], [-9.233, -5.33, 0.0]], "atoms": ["Au* 0.00 0.00 0.00 → -0.38 -0.51 -2.17", "C* -1.54 -0.89 -1.05 → -1.26 -0.73 -0.40", "Si* 1.63 0.94 -1.26 → 0.33 0.23 -0.04", "Si* -1.30 -0.75 -2.84 → -2.01 -1.13 -3.38", "C* -2.83 0.17 -3.44 → -3.08 0.29 -3.56", "Si* -2.82 0.13 -0.28 → -2.81 0.17 -0.19", "Si* -1.30 -2.51 -0.28 → -1.26 -2.52 -0.17", "C* 0.32 0.18 2.01 → 0.34 0.20 1.78", "C* -1.27 -2.53 -3.44 → -1.30 -2.80 -3.56", "C* 2.12 -0.83 -1.00 → 1.85 -0.70 -0.86", "C* 0.34 2.25 -1.00 → 0.32 1.97 -0.85", "C* 0.24 0.14 -3.46 → 0.69 0.37 -3.60", "C* 3.31 1.91 -0.87 → 3.38 1.95 -0.90", "Si 0.32 1.99 -2.89 → 0.37 2.00 -2.80", "Si 1.88 -0.72 -2.89 → 1.99 -0.70 -2.85", "Si 3.55 0.06 -0.19 → 3.39 0.18 -0.26", "Si 1.82 3.05 -0.19 → 1.85 2.86 -0.26", "Si 3.30 1.90 -2.82 → 3.37 1.95 -2.80", "Si -4.34 -0.73 -2.78 → -4.40 -0.72 -2.77", "Si -2.81 -3.40 -2.78 → -2.82 -3.45 -2.77", "Si -2.80 0.18 -5.30 → -2.83 0.21 -5.38", "Si -1.25 -2.52 -5.30 → -1.24 -2.55 -5.38", "C -4.35 -2.51 -3.41 → -4.35 -2.51 -3.44", "C -2.78 -1.60 -5.92 → -2.82 -1.62 -5.93", "C -2.80 0.16 1.63 → -2.83 0.19 1.69", "C -1.26 -2.50 1.63 → -1.25 -2.55 1.71", "Si 0.29 -1.61 2.30 → 0.30 -1.62 2.29", "Si -1.26 1.06 2.30 → -1.26 1.07 2.29", "C -4.40 -0.74 -0.88 → -4.33 -0.71 -0.89", "C -2.84 -3.44 -0.89 → -2.78 -3.39 -0.88", "Si 1.85 1.07 2.30 → 1.89 1.09 2.30", "C 3.44 0.14 -3.48 → 3.49 0.18 -3.42", "C 1.84 2.91 -3.48 → 1.87 2.91 -3.41", "Si 0.28 -3.37 -2.79 → 0.29 -3.40 -2.80", "Si -1.25 2.84 -0.26 → -1.24 2.83 -0.27", "Si -2.78 1.93 -2.80 → -2.80 1.95 -2.79", "C 0.28 -3.36 -0.90 → 0.28 -3.37 -0.89", "C -2.77 1.92 -0.90 → -2.78 1.93 -0.89", "Si 0.28 0.16 -5.34 → 0.32 0.18 -5.35", "Si 1.83 -2.50 -0.26 → 1.84 -2.49 -0.27", "Si -2.78 -1.60 2.26 → -2.80 -1.62 2.26", "C 1.84 -2.52 -3.43 → 1.85 -2.49 -3.41"]}, "run_times": ["r²SCAN single point, in the DFT code, 2 runs (97 atoms): 9 to 11 s each on 16 vCPUs (AMD EPYC).", "HSE06 single point, in the DFT code, 2 runs (97 atoms): 35 to 44 s each on 16 vCPUs (AMD EPYC).", "RPA+ single point on r²SCAN's orbitals, in the DFT code, 2 runs (97 atoms): 632 to 668 s each on 32 vCPUs (AMD EPYC).", "RPA+ single point on HSE06's orbitals, in the DFT code, 2 runs (97 atoms): 808 to 854 s each on 32 vCPUs (AMD EPYC).", "CCSD(T) within RPA+ single point on HSE06's orbitals, in the DFT code, 2 runs (97 atoms): 4,475 to 5,766 s each on 60 vCPUs (Intel Xeon)."]}